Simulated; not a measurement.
{"formula": "CaVNiP2", "space_group": "I-4m2", "property": "magnetocrystalline anisotropy and orbital moments", "method": {"name": "r²SCAN with spin–orbit coupling, in the projected form, by second variation, summed by tetrahedra", "program": "dft", "known_error": "On 20 ferromagnetic metals in our tests, given their measured structures and orders, it had the measured easy direction for 16 and the anisotropy constant within a factor of two for 10, but another order can reverse its sign. r²SCAN has no unique form for spins that can tilt. On 60 random magnets with small cells, in the DFT code but with smearing, older PAW data and coarser k-meshes, the spin–orbit part in its multicollinear form, which we trust less, differed from the projected form's by a median of 21%, and had the other sign for 6. In the projected form, second variation came within 10% of self-consistent runs for 56 of the 58 of those that had both."}, "notes": ["The anisotropy is for 0 K, and includes the dipolar energy. We haven't tested the orbital moments against measurements.", "The remaining notes are on the crystal's structure and ground state.", "r²SCAN can give a metal moments that are too large, or that the real one lacks, and can choose the wrong order."], "caution": "Some of these results are doubtful; see the notes after them.", "values": {"anisotropy_constant_MJ_per_m3": -0.012, "anisotropy_energy_meV_per_magnetic_atom": -0.0063, "easy_plane_at_right_angles_to": "c", "direction_is_clear_of_the_k_point_error": true, "spin_magnetisation_T": 0.15, "orbital_moments_μB": {"spins along c": {"V": -0.005, "Ni": 0.011}, "spins along a": {"V": -0.01, "Ni": 0.006}}}, "structure": {"cell": {"a": 3.841, "c": 11.228}, "sites": [["Ca", "2a", 0, 0, 0], ["V", "2c", 0, 0.5, 0.25], ["Ni", "2d", 0, 0.5, 0.75], ["P", "4e", 0, 0, 0.3619]], "relaxed_in": "r²SCAN", "starting_structure": "a calculated one from the Alexandria database"}, "ground_state": {"method": "r²SCAN", "program": "dft", "energy_above_hull_meV_per_atom": 41, "magnetic_order": "ferromagnetic", "kind_of_order_is_decided_in_this_method": false}, "notes_on_the_results": {"notes": ["Spin–orbit coupling is added to the collinear state by second variation. In r²SCAN the spin moments within atomic spheres are V 1.13, Ni −0.16, P −0.07 μB.", "The spins lie in the plane at right angles to c. Along c they cost 0.0063 meV per magnetic atom more, so K = −0.0121 MJ/m³, to within about 0.0034 from the k-points and how they are summed.", "In meV per magnetic atom, the energy along a less that along c is made of −0.0015 from spin–orbit coupling in second variation with smearing, −0.0035 from removing the smearing and −0.0012 from the dipolar fields between the atoms (without a sample's shape). Half the change in each element's spin–orbit energy is Ca +0.0016, V +0.0289, Ni −0.0382, P +0.0060. That splits what two elements cause together equally between them, and would add up to the first part if second order were exact. The shares leave out what removing the smearing adds, so they are at best a rough guide to which element causes the anisotropy.", "Orbital moments are means over a site's atoms, projected on orthogonalised (Löwdin) atomic orbitals, in second variation, and positive where parallel to the atom's spin.", "The anisotropy field 2|K|/M would be 0.204 T, but no field, magnetic hardness or energy product is given as a value where μ₀M is under 0.2 T.", "The elements' parts nearly cancel, so second variation may be far off a self-consistent result.", "The dipolar part is summed over the spin density of the run without spin–orbit coupling. It leaves out each atom's field on itself, taking an atom to be all the points that lie nearest to it. With touching spheres as the atoms, it would be +0.0004 meV per magnetic atom, in place of −0.0012.", "In its projected form, r²SCAN sees the spin density only along the direction that is being tested, so a tilt of the spins away from that direction has no exchange field.", "The finest k-mesh has 4,096 points. The directions' energies are summed on it by tetrahedra, which have no smearing but converge more slowly with the k-mesh. The density, the spin and orbital moments and the elements' shares have a Gaussian smearing of 0.1 eV. The PAW data and the cutoff, of 528 eV, are the defaults of the DFT code.", "The remaining notes are on the crystal's structure and ground state.", "The magnetic order is undecided, since the lowest states are too close to rank with confidence."]}, "run_times": {"this_property": ["r²SCAN single point (5 atoms, 512 k-points, spin-polarised): 13 s on 4 vCPUs (Intel Xeon).", "NumPy and SciPy, dipolar sum over the spin density: 2 s on 4 vCPUs (Intel Xeon).", "r²SCAN single point with force-theorem magnetic anisotropy, continued from the converged state, 2 runs (5 atoms, 512 k-points, spin-polarised): 27 s and 89 s (4,096-point k-mesh for the non-self-consistent bands) on 4 vCPUs (Intel Xeon).", "Together these used 8.7 vCPU-minutes."]}}